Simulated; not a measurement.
{"formula": "La2NiN2", "space_group": "I4/mmm", "property": "relaxed structure and formation energy", "method": {"name": "r²SCAN", "program": "dft", "known_error": "On compounds other than oxides and halides in our tests, it missed measured formation enthalpies by 0.06 eV per atom and volumes by 1.6% on average. Its competing phases and elements may have used any of our builds. Put on one zero, their energies agreed within 0.13 meV per atom in nine of ten, but about one magnetic run in fifty ended in another state."}, "notes": ["A learned potential took the relaxation's first steps, and DFT finished it. No distortion of lower symmetry was looked for, except any that an order of spins or orbitals brings, so the crystal may be unstable against one.", "The hull is built from a list of measured and predicted phases of these elements, in the same method. Most of those were relaxed by a learned potential and then loosely by DFT, which in a few left the potential's cell as it was.", "In our tests the cohesive energies of 22 transition metals missed by 0.4 eV per atom on average, and a compound carries its elements' errors in proportion.", "The formation energy is relative to double hcp La, ferromagnetic fcc Ni and N₂ molecules.", "Our list of phases has no other structure of this formula, so none was compared."], "caution": "Some of these results are doubtful; see the notes after them.", "structure": {"cell": {"a": 3.76, "c": 12.048}, "sites": [["La", "4e", 0, 0, 0.3538], ["Ni", "2a", 0, 0, 0], ["N", "4e", 0, 0, 0.1552]], "relaxed_in": "r²SCAN", "before_relaxation": {"source": "a calculated one from the Alexandria database", "space_group": "I4/mmm", "cell": {"a": 3.762, "c": 12.093}, "sites": [["La", "4e", 0, 0, 0.3533], ["Ni", "2a", 0, 0, 0], ["N", "4e", 0, 0, 0.1555]]}}, "values": {"formation_energy_eV_per_atom": -1.252, "energy_above_hull_meV_per_atom": 0, "cohesive_energy_eV_per_atom": 5.67, "band_gap_eV": 0.0, "states_at_fermi_level_per_eV_per_atom": 0.18, "unenhanced_sommerfeld_coefficient_mJ_per_K2_per_mol_of_atoms": 0.42, "density_g_per_cm3": 7.11, "volume_Å3_per_atom": 17.03, "magnetic_order": "none", "dimensions_of_bonding": 3, "is_polar": false, "nearest_neighbours_Å": {"Ni–N": 1.87, "La–N": 2.39}, "neighbours": {"La": "5 N (1 at 2.39 and 4 at 2.66 Å), 4 Ni at 3.19 Å and 9 La (1 at 3.52, 4 at 3.65 and 4 at 3.76 Å)", "Ni": "2 N at 1.87 Å (180° apart) and 8 La at 3.19 Å", "N": "1 Ni at 1.87 Å and 5 La (1 at 2.39 and 4 at 2.66 Å)"}, "shortest_distances_of_other_pairs_Å": {"Ni–Ni": 3.76}, "lowest_mixture_of_other_formulas": [{"formula": "LaN", "space_group": "I4mm", "share_of_atoms": 0.8, "formation_energy_eV_per_atom": -1.531, "structure_is_from": "our own calculations"}, {"formula": "Ni", "share_of_atoms": 0.2}], "energy_above_that_mixture_meV_per_atom": -27}, "notes_on_the_results": {"notes": ["The states at the Fermi level are averaged over about 0.1 eV. Its bands overlap so little that this average may be what gives it most of them, so they and the Sommerfeld coefficient are only rough.", "Through its 5 N, La shares edges with 8 La, and corners with 4 La (La–N–La 175°). That count leaves out Ni.", "The LaN in the mixture lies 12 meV per atom below a measured form, which is in space group Fm-3m (COD 1537959).", "The relaxed crystal is itself among the listed phases, one from Alexandria.", "No lower state came from starting with parallel or opposed spins.", "It has no gap, as the valence and conduction bands overlap, by at least 0.15 eV.", "Its bands, in r²SCAN, touch or overlap only slightly, and that functional can close a real gap."]}, "run_times": {"relaxation_and_ground_state": ["The learned potential PET-OMat, first guess at the structure, which DFT may not use (5 atoms): 15 s on 4 vCPUs (AMD EPYC).", "r²SCAN single point, 10 runs: from 6 s (5 atoms, 400 k-points, light settings) to 14 s (10 atoms, 200 k-points, spin-polarised, light settings) on 4 vCPUs (AMD EPYC), summing to 87 s.", "r²SCAN single point (10 atoms, 288 k-points, spin-polarised, light settings): 10 s on 16 vCPUs (AMD EPYC).", "r²SCAN relaxation (5 atoms, 512 k-points, 6 steps): 16 s on 4 vCPUs (AMD EPYC).", "r²SCAN single point with band energies, 3 runs (5 atoms, 512 k-points): from 7 s (bands at 44 k-points) to 14 s (bands at 256 k-points) on 4 vCPUs (AMD EPYC), summing to 29 s.", "r²SCAN single point with band energies (5 atoms, 512 k-points, bands at 760 k-points): 7 s on 16 vCPUs (AMD EPYC).", "Together these used 14 vCPU-minutes."]}}